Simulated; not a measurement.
{"formula": "Ca2AgGe3", "space_group": "Fmmm", "property": "Bader charges", "method": {"name": "r²SCAN, with Bader's analysis of the density", "program": "our DFT code", "known_error": "In our tests on over 100 crystals, our DFT code's and VASP's mean charges of an element differed by 0.01 e in the median, and by about 0.3 e at most, in perchlorates, where our DFT code's match a calculation with all the electrons."}, "notes": ["Sites are numbered by element in the order of the structure's list, and are given only where an element's atoms differ by 0.05 e or more.", "A Bader charge is not an oxidation state: in a salt it's usually smaller, and in an alloy it also counts how the atoms share the space.", "Our own script averages the atoms' charges, and gives any maximum of the density on a bond between two like atoms of a non-metal or metalloid to those atoms.", "Electrons between the atoms, as in an electride, count as an atom's unless the density has a maximum there."], "structure": {"cell": {"a": 8.656, "b": 8.544, "c": 14.774}, "sites": [["Ca", "8f", 0.25, 0.25, 0.25], ["Ca", "8g", 0.2461, 0, 0], ["Ag", "8i", 0, 0, 0.3334], ["Ge", "8i", 0, 0, 0.1641], ["Ge", "16m", 0, 0.2475, 0.0819]], "relaxed_in": "r²SCAN", "starting_structure": "a calculated one from the Open Quantum Materials Database"}, "values": {"mean_charges_e": {"Ca": 1.42, "Ag": -0.62, "Ge": -0.74}, "charges_of_unlike_sites_e": {"Ge1": -0.79, "Ge2": -0.72}, "mean_basin_volumes_Å3": {"Ca": 14.8, "Ag": 26.0, "Ge": 27.0}}, "ground_state": {"method": "r²SCAN", "program": "our DFT code", "energy_above_hull_meV_per_atom": 1, "magnetic_order": "none"}, "run_times": {"this_property": ["Our DFT code, r²SCAN single point with Bader charges (12 atoms, 360 k-points): 18 s on 16 vCPUs (Intel Xeon)."]}}